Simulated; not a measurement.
{"formula": "Ba2CaAl2Sb4", "space_group": "C2/m", "property": "electric field gradients and quadrupole couplings", "method": {"name": "r²SCAN+rVV10", "program": "dft", "known_error": "In our tests on 74 crystals, 83 quadrupole couplings of various elements lay typically 10% from the measured ones, and within 25% four times in five, though small ones can be far off."}, "notes": ["The gradients are for atoms at rest. Vzz is the tensor's principal value of largest size. A coupling is the size of eQVzz/h, for the isotope's tabulated quadrupole moment Q (Stone, IAEA, INDC(NDS)-0833, 2021). A site's number counts its element's sites in the structure's order.", "Spin–orbit coupling is left out, which can move the gradients at and beside Sb. In our tests it moved some heavy elements' by next to nothing, and Bi's in Bi₂Se₃ by over half."], "caution": "The crystal's structure or ground state is in some doubt; see the notes after the results.", "values": {"sites": {"Ba": {"Vzz_1e21_V_per_m2": -1.43, "asymmetry": 0.32, "isotope": "137Ba", "quadrupole_coupling_size_MHz": 8.14, "highest_NQR_line_MHz": 4.14}, "Ca": {"Vzz_1e21_V_per_m2": 3.0, "asymmetry": 0.04, "isotope": "43Ca", "quadrupole_coupling_size_MHz": 2.96, "highest_NQR_line_MHz": 0.635}, "Al": {"Vzz_1e21_V_per_m2": -1.45, "asymmetry": 0.22, "isotope": "27Al", "quadrupole_coupling_size_MHz": 5.13, "highest_NQR_line_MHz": 1.52}, "Sb1": {"Vzz_1e21_V_per_m2": -8.85, "asymmetry": 0.79, "Vzz_axis": "at 65° to its shortest bond (to Al)", "isotope": "121Sb", "quadrupole_coupling_size_MHz": 116, "highest_NQR_line_MHz": 31.8}, "Sb2": {"Vzz_1e21_V_per_m2": 20.5, "asymmetry": 0.12, "Vzz_axis": "towards a neighbouring Al", "isotope": "121Sb", "quadrupole_coupling_size_MHz": 270, "highest_NQR_line_MHz": 80.6}}}, "structure": {"cell": {"a": 16.791, "b": 4.419, "c": 8.254, "beta": 109.37}, "sites": [["Ba", "4i", 0.1247, 0, 0.5513], ["Ca", "2a", 0, 0, 0], ["Al", "4i", 0.3312, 0, 0.0232], ["Sb", "4i", 0.2098, 0, 0.189], ["Sb", "4i", 0.4807, 0, 0.2566]], "relaxed_in": "r²SCAN+rVV10", "starting_structure": "a calculated one from the Alexandria database"}, "ground_state": {"method": "r²SCAN+rVV10", "program": "dft", "energy_above_hull_meV_per_atom": 3, "magnetic_order": "none"}, "notes_on_the_results": {"notes": ["By Löwdin's projections, Sb1's p orbital along the axis of Vzz holds 1.34 electrons, and the two across it 1.23 each on average; Sb2's p orbital along the axis of Vzz holds 1.14 electrons, and the two across it 1.40 each on average. These counts move charge from anions to cations, so they compare only between sites with like neighbours, and to about 0.03 electron. In our tests such counts followed large changes of a gradient, but not always those of about 10%.", "The remaining notes are on the crystal's structure and ground state.", "In r²SCAN+rVV10, a gap as narrow as this crystal's is often half the real one, or less."]}, "run_times": {"this_property": ["r²SCAN+rVV10 single point with electric field gradients (9 atoms, 144 k-points): 20 s on 4 vCPUs (AMD EPYC).", "r²SCAN+rVV10 single point (9 atoms, 144 k-points): 33 s on 4 vCPUs (AMD EPYC).", "Together these used 3.5 vCPU-minutes."]}}